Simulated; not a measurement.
{"subject": "A step of wet etching: the Si–O bond of Si(CH₃)₃–OSi(OH)₃, attacked in water by HCl, with 3 further water molecules", "context": "The cluster is a free molecule that stands for one site of a silylated oxide or low-k film, with no lattice to hold it. The etchant is met in hydrochloric acid and the SC-2 clean. Clusters and etchants are crossed systematically, so this needn't be a workable etch, and one step's rate isn't a film's etch rate.", "cluster_smiles": "C[Si:1](C)(C)[O:2][Si](O)(O)O", "etchant_smiles": "[ClH:3]", "numbered_atoms": "1 is the centre, 2 leaves it, and 3 or an atom like it attacks. Protons on N, O, S and halogens are free to move, so the names are of the starting forms.", "total_charge": 0, "method": {"search": "A learned potential (OrbMol-v2), with a correction for the solvent that we fitted to DFT, searched at random for the complexes, intermediates and saddles, with protons passing directly or by way of the other molecules. It kept only paths on which the named etchant breaks the named bond, though a water may bind the centre too, and which leave the cluster's other bonds whole. So an attack by another of the molecules, on another bond or on a capping group may be faster. Most of that search ran on a quicker network that we taught to copy the potential, which then refined the lowest. All structures are closed shells, so no path by way of radicals, or of the solid's own electrons and holes, was searched.", "structures_and_vibrations": "B3LYP-D4 in PySCF, in a C-PCM continuum of water with SMD's radii (but at least 2 Å for metals), then converged the lowest candidates, followed each saddle downhill to both its ends by relaxations in short steps, and gave the vibrations, by differences of its forces. Its basis is def2-SVP on H to F, and def2-TZVP on heavier atoms without the main groups' f functions, with diffuse functions on N, chalcogens and halogens. Every structure, vibration and energy here is from DFT or beyond. ", "energies": "Final energies are single points by PySCF, in the def2-TZVPD basis with density fitting, in SMD's continuum of water at 25 °C, with SMD18's radii for Br and I and at least 2 Å for each metal. Elements past Kr have def2's scalar-relativistic core potentials, and there is no other relativity, no spin–orbit coupling and no counterpoise correction. The second continuum is C-PCM, with 1.2 times the van der Waals radii (1.32 Å for H, and at least 2.4 Å for metals) and no surface tensions. The values in a vacuum are on the same structures. There most ions with two or more negative charges don't bind their last electrons, which only the basis holds in. CCSD(T) is a composite estimate of its basis limit in a vacuum, with ωB97M-V's solvation energy added: Hartree–Fock in quadruple zeta, MP2's correlation extrapolated from triple and quadruple zeta (both by PySCF), and Psi4's DLPNO-CCSD(T) less its local MP2 in triple zeta, with its normal cut-offs, but for a tight one on pairs and looser ones on triples. The bases are jun-cc-pV(n+d)Z for H, B to F and Al to Cl, cc-pwCVnZ for the d block, and aug-cc-pwCVnZ less its highest diffuse shell for the heavier p block, with core potentials from Cu on. The d block's outer cores and the heavier p block's d shells are correlated, and other cores are frozen. On 14 small reactions of ours, the local approximation was 0.014 eV (0.6% of their mean size) from canonical CCSD(T) on average, and at most 0.04 eV (3%), and bound every complex a little too weakly.", "charges_and_bond_orders": "Charges, Wiberg's bond orders (both in intrinsic atomic orbitals) and frontier levels are ωB97M-V's in SMD. Atoms are numbered by their lines in that point's own structure, and angles are in degrees.", "free_energies": "A free energy adds to each method's energy the zero-point and thermal terms of a rigid rotor and harmonic oscillator, with Grimme's free-rotor entropy for soft modes, at 1 mol/L. Each state is the lowest arrangement that was found for it, with no symmetry number or entropy of conformers, so values are for one bond. Changes of conformer and of hydrogen bonds, the moves of protons away from an intermediate's centre or within the reactants' and products' complexes, and a metal's uptake of water are all taken to be fast.", "barriers_and_rates": "The barrier is the largest rise in free energy along the path, from the separate reactants, their complex, or any intermediate that is reached before that rise's top. B3LYP-D4, with estimated thermal terms, judges which minima off the path are so reached. But where such a minimum seemed deep enough to raise the barrier, and its way in lay within about 30 kJ/mol of that top, ωB97M-V at 25 °C settles it for all methods. Every method's barrier is along the path that is lowest by ωB97M-V, which needn't be its own lowest. Rates are Eyring's, with no tunnelling or recrossing. The continuum is that of pure water at 25 °C at every temperature, which is a rough stand-in for a hot or concentrated bath, and its own entropy is counted in the energy. Bringing molecules together costs a gas's entropy here, so a barrier from the separate reactants probably grows too fast with temperature, by roughly 15 kJ/mol in 100 K, and these rates give no reliable activation energy."}, "known_errors": "These calculations missed their check against measurements, in every method. On 31 measured rates of molecules in water, ωB97M-V's barriers are 13 kJ/mol (17%) off on average, which is over a hundredfold in rate. It orders 49 of 53 clearly different pairs of molecules' rates rightly, but its differences are about as far off as the measured ones are large. Against 19 etch rates of Si, Ge and their compounds, each taken as one site's barrier, it's 27 kJ/mol (30%) off, and orders only 16 of 21 clear pairs rightly, so it doesn't predict selectivities. Its 22 activation energies are 30 kJ/mol (51%) too low on average. No molecule tested an oxidation, fluoride's attack on Si, or any bond of Si or Ge but Si–O, and nothing tested HfO₂, ZrO₂, a low-k film or any III–V compound but AlN. For Si–O bonds, ωB97M-V's barriers are 13 kJ/mol (19%) too high on average for four methylsiloxanes with H₃O⁺ and OH⁻, but 30 (30%) too low against six etch rates of silica. In our own tests, three new searches in place of the one, with an earlier and less thorough way of following them up, moved 102 barriers by 4 kJ/mol (6%) on average, 13 of them by over 10, and by at most 26. Converging and vibrating the structures again in a triple-zeta basis on every atom moved 21 smaller cases' barriers by 1.2 kJ/mol (1.4%) on average, and by at most 4. The forces leave out the grid's response. Adding it, on a finer grid, moved 34 structures' free energies by 0.3 kJ/mol on average (0.4% of a typical barrier), and by at most 3.", "separate_reactants": {"about": "The zero of every level is the cluster alone at 1 mol/L, and the etchant together with its waters at 1 mol/L, each in the continuum. That leaves out the coming together of Cl⁻ and H₃O⁺ from a dilute bath, whose free energy is +22 kJ/mol by ωB97M-V at 1 mol/L, from three waters round each.", "cluster": {"centre": "Si2", "centre's_charge": 1.6, "centre's_neighbours": [{"atoms": "Si2–O5", "group": "O(Si), which leaves", "length_ang": 1.676, "bond_order": 0.69, "charge": -1.01, "hydrogen_bonds_accepted": 0}, {"atoms": "Si2–C1", "group": "CH₃", "length_ang": 1.861, "bond_order": 0.84, "charge": -0.91, "angle_from_the_leaving_atom": 106}, {"atoms": "Si2–C3", "group": "CH₃", "length_ang": 1.864, "bond_order": 0.83, "charge": -0.92, "angle_from_the_leaving_atom": 108}, {"atoms": "Si2–C4", "group": "CH₃", "length_ang": 1.864, "bond_order": 0.83, "charge": -0.92, "angle_from_the_leaving_atom": 108}], "highest_filled_eV": -10.325, "lowest_empty_eV": 0.655, "imaginary_modes_counted_as_real_per_cm": ["32i"]}, "etchant_with_its_waters": {"molecules": "Cl⁻ + H₃O⁺ + 2 H₂O", "highest_filled_eV": -9.665}}, "mechanism": "direct: no adduct of the new group was found to lie on the path", "lowest_path_found": [{"point": "the reactants' complex", "molecules": "Si₂C₃H₁₂O₄ + Cl⁻ + H₃O⁺ + 2 H₂O", "free_energy_at_25_C_kJ_per_mol": {"ωB97M-V": 13.2, "PBE0-D3(BJ)": 8.0, "r²SCAN-D4": 9.3, "LC-ωPBE-D3(BJ)": 12.1, "ωB97M-V in C-PCM": 15.2}, "energy_without_thermal_terms_by_ωB97M-V_kJ_per_mol": -49.4, "centre": "Si2", "centre's_charge": 1.58, "centre's_neighbours": [{"atoms": "Si2–O5", "group": "O(Si), which leaves", "length_ang": 1.694, "bond_order": 0.66, "charge": -0.99, "hydrogen_bonds_accepted": 1}, {"atoms": "Si2–C1", "group": "CH₃", "length_ang": 1.862, "bond_order": 0.84, "charge": -0.91, "angle_from_the_leaving_atom": 108}, {"atoms": "Si2–C3", "group": "CH₃", "length_ang": 1.861, "bond_order": 0.84, "charge": -0.91, "angle_from_the_leaving_atom": 107}, {"atoms": "Si2–C4", "group": "CH₃", "length_ang": 1.86, "bond_order": 0.84, "charge": -0.91, "angle_from_the_leaving_atom": 106}]}, {"point": "saddle 1", "what": "Between the two ends of its descents, Si2–Cl10 forms, Si2–O5 breaks and H29 moves from O12 to O5.", "unstable_mode_per_cm": "110i", "that_mode_mostly_changes": ["Si2–Cl10"], "free_energy_at_25_C_kJ_per_mol": {"ωB97M-V": 95.7, "PBE0-D3(BJ)": 104.9, "r²SCAN-D4": 107.5, "LC-ωPBE-D3(BJ)": 104.3, "ωB97M-V in C-PCM": 91.5}, "energy_without_thermal_terms_by_ωB97M-V_kJ_per_mol": 34.4, "centre": "Si2", "centre's_charge": 1.48, "centre's_neighbours": [{"atoms": "Si2–O5", "group": "OH(Si), which leaves", "length_ang": 1.92, "bond_order": 0.4, "charge": -0.85, "hydrogen_bonds_accepted": 0}, {"atoms": "Si2–C1", "group": "CH₃", "length_ang": 1.863, "bond_order": 0.88, "charge": -0.88, "angle_from_the_leaving_atom": 94}, {"atoms": "Si2–C3", "group": "CH₃", "length_ang": 1.866, "bond_order": 0.87, "charge": -0.88, "angle_from_the_leaving_atom": 94}, {"atoms": "Si2–C4", "group": "CH₃", "length_ang": 1.866, "bond_order": 0.88, "charge": -0.88, "angle_from_the_leaving_atom": 95}, {"atoms": "Si2–Cl10", "group": "Cl", "length_ang": 2.813, "bond_order": 0.24, "charge": -0.81, "hydrogen_bonds_accepted": 0, "angle_from_the_leaving_atom": 179}], "other_changing_bonds": [{"atoms": "O5–H29", "length_ang": 1.046, "bond_order": 0.61}, {"atoms": "O12–H29", "length_ang": 1.485, "bond_order": 0.21}]}, {"point": "the products' complex", "molecules": "SiC₃H₉Cl + SiH₄O₄ + 3 H₂O", "free_energy_at_25_C_kJ_per_mol": {"ωB97M-V": 44.5, "PBE0-D3(BJ)": 44.7, "r²SCAN-D4": 50.6, "LC-ωPBE-D3(BJ)": 45.9, "ωB97M-V in C-PCM": 47.7}, "energy_without_thermal_terms_by_ωB97M-V_kJ_per_mol": -11.4, "centre": "Si2", "centre's_charge": 1.4, "centre's_neighbours": [{"atoms": "Si2–O5", "group": "OH(Si), which leaves", "length_ang": 4.118, "bond_order": 0, "charge": -0.94, "hydrogen_bonds_accepted": 0}, {"atoms": "Si2–C1", "group": "CH₃", "length_ang": 1.857, "bond_order": 0.86, "charge": -0.9}, {"atoms": "Si2–C3", "group": "CH₃", "length_ang": 1.858, "bond_order": 0.87, "charge": -0.9}, {"atoms": "Si2–C4", "group": "CH₃", "length_ang": 1.856, "bond_order": 0.86, "charge": -0.89}, {"atoms": "Si2–Cl10", "group": "Cl", "length_ang": 2.15, "bond_order": 0.77, "charge": -0.4, "hydrogen_bonds_accepted": 1}]}], "barrier": {"at_25_C_kJ_per_mol": {"ωB97M-V": 95.7, "PBE0-D3(BJ)": 104.9, "r²SCAN-D4": 107.5, "LC-ωPBE-D3(BJ)": 104.3, "ωB97M-V in C-PCM": 91.5}, "range_over_the_methods_kJ_per_mol": 16.0, "that_range_as_percent_of_ωB97M-V's_barrier": 17, "by_ωB97M-V_it_runs": "from the separate reactants to saddle 1", "its_parts_by_ωB97M-V_kJ_per_mol": {"energy_in_a_vacuum": 59.6, "the_continuum": -25.3, "zero_point_energy": 9.9, "thermal_enthalpy": 2.3, "minus_T_times_entropy": 49.1}, "the_same_rise_by_the_structures'_B3LYP-D4_kJ_per_mol": 100.8}, "rates": [{"celsius": 25, "barrier_by_ωB97M-V_kJ_per_mol": 95.7, "log10_of_the_rate_per_second_with_1_mol_per_L_of_etchant_with_its_parts_together": {"ωB97M-V": -4.0, "PBE0-D3(BJ)": -5.6, "r²SCAN-D4": -6.0, "LC-ωPBE-D3(BJ)": -5.5, "ωB97M-V in C-PCM": -3.2}}, {"celsius": 80, "barrier_by_ωB97M-V_kJ_per_mol": 105.3, "log10_of_the_rate_per_second_with_1_mol_per_L_of_etchant_with_its_parts_together": {"ωB97M-V": -2.7, "PBE0-D3(BJ)": -4.1, "r²SCAN-D4": -4.5, "LC-ωPBE-D3(BJ)": -4.0, "ωB97M-V in C-PCM": -2.1}}], "net_reaction": {"about": "That bond's reaction with the neutral reagent, between separate molecules in the continuum with no explicit water, each at 1 mol/L but for water, which is pure. Against eight measured equilibria, ωB97M-V's net reactions are 28 kJ/mol (109%) too favourable for the four in which HF replaces a borate's OH, and 6 (47%) off on average for the rest.", "smiles": "C[Si](C)(C)O[Si](O)(O)O + Cl >> C[Si](C)(C)Cl + O[Si](O)(O)O", "free_energy_at_25_C_kJ_per_mol": {"ωB97M-V": -8.8, "PBE0-D3(BJ)": -13.9, "r²SCAN-D4": -9.6, "LC-ωPBE-D3(BJ)": -7.9, "CCSD(T)": -8.4, "ωB97M-V in C-PCM": -2.7}, "energy_without_thermal_terms_by_ωB97M-V_kJ_per_mol": -5.5}, "starts_in_the_search": 10292, "series": ["Si–OSi(OH)₃, with OH or CH₃ on the centre, in which what changes is the number of CH₃ groups on the centre", "Si(CH₃)₃–OSi(OH)₃ with each etchant"], "structures_ang": {"the separate cluster": ["C 0.528 1.488 2.069", "Si 0.647 0.422 0.548", "C 1.447 1.340 -0.864", "C 1.530 -1.180 0.903", "O -0.928 0.057 0.106", "Si -1.859 -0.747 -0.932", "O -2.754 -1.910 -0.203", "O -0.844 -1.360 -2.069", "O -3.027 0.198 -1.583", "H 0.018 0.955 2.888", "H -0.031 2.415 1.860", "H 1.535 1.771 2.421", "H 0.890 2.262 -1.099", "H 1.481 0.718 -1.773", "H 2.481 1.623 -0.605", "H 1.024 -1.739 1.708", "H 1.561 -1.822 0.007", "H 2.569 -0.990 1.221", "H -2.290 -2.606 0.285", "H -1.220 -1.874 -2.798", "H -2.757 0.979 -2.088"], "the reactants' complex": ["C -0.633 -0.527 -3.034", "Si 0.502 -0.774 -1.578", "C 0.080 -2.327 -0.645", "C 2.292 -0.731 -2.078", "O 0.286 0.521 -0.508", "Si -0.739 1.745 -0.200", "O -1.066 2.633 -1.534", "O -2.094 1.014 0.397", "O -0.090 2.806 0.836", "Cl -0.580 2.715 3.855", "O -1.833 -1.045 2.196", "O 2.025 0.056 1.634", "O 0.197 -0.113 3.409", "H -1.687 -0.470 -2.716", "H -0.385 0.394 -3.587", "H -0.537 -1.376 -3.732", "H 0.645 -2.389 0.299", "H -0.996 -2.365 -0.410", "H 0.327 -3.216 -1.250", "H 2.517 -1.557 -2.774", "H 2.537 0.218 -2.583", "H 2.952 -0.836 -1.202", "H -1.391 2.190 -2.332", "H -2.868 1.560 0.604", "H -0.259 2.748 1.813", "H -0.616 -0.539 2.922", "H -1.637 -1.868 1.722", "H -1.992 -0.367 1.495", "H 1.512 0.315 0.836", "H 2.635 0.792 1.802", "H 0.965 -0.052 2.721", "H -0.069 0.846 3.620"], "saddle 1": ["C -1.094 0.615 -2.650", "Si 0.058 1.242 -1.327", "C -0.604 1.889 0.293", "C 1.827 1.613 -1.789", "O 0.437 -0.504 -0.622", "Si -0.517 -1.878 -0.408", "O 0.319 -2.850 0.588", "O -1.978 -1.438 0.136", "O -0.791 -2.612 -1.828", "Cl -0.461 3.823 -2.320", "O 0.783 -1.509 2.914", "O 2.369 -0.384 1.006", "O -1.748 -0.422 2.656", "H -1.987 0.153 -2.201", "H -0.581 -0.150 -3.254", "H -1.418 1.428 -3.309", "H -0.027 1.459 1.127", "H -0.554 2.983 0.347", "H -1.654 1.580 0.417", "H 1.880 1.972 -2.827", "H 2.463 0.719 -1.695", "H 2.236 2.404 -1.141", "H 0.534 -2.516 1.495", "H -2.011 -1.051 1.046", "H -0.047 -2.857 -2.398", "H -1.771 0.549 2.637", "H 0.996 -1.900 3.775", "H -0.098 -1.077 3.008", "H 1.266 -0.455 0.014", "H 1.942 -0.677 1.848", "H 2.650 0.533 1.153", "H -2.420 -0.681 3.307"], "the products' complex": ["C -2.391 1.972 0.151", "Si -1.030 2.023 -1.111", "C -1.032 3.593 -2.103", "C 0.637 1.627 -0.395", "O -1.367 -1.536 0.934", "Si -0.551 -2.633 0.056", "O 0.310 -1.923 -1.164", "O 0.526 -3.499 0.920", "O -1.711 -3.624 -0.532", "Cl -1.463 0.457 -2.519", "O 2.933 -1.107 -0.627", "O 0.207 -0.249 2.707", "O 2.382 -1.779 1.938", "H -3.372 2.149 -0.317", "H -2.218 2.764 0.900", "H -2.416 1.004 0.671", "H -0.820 4.445 -1.434", "H -0.258 3.571 -2.887", "H -2.011 3.763 -2.578", "H 0.624 0.667 0.139", "H 0.917 2.417 0.323", "H 1.408 1.585 -1.181", "H -0.141 -1.221 -1.669", "H 1.259 -2.994 1.355", "H -1.472 -4.261 -1.222", "H 2.737 -1.471 1.064", "H 2.026 -1.367 -0.907", "H 2.968 -0.149 -0.772", "H -0.848 -1.015 1.604", "H 1.054 -0.732 2.555", "H -0.038 -0.450 3.623", "H 3.148 -2.029 2.476"]}, "run_times": ["search by a learned potential (OrbMol-v2) plus a model of solvation (32 atoms): 765 s on 32 vCPUs (AMD EPYC).", "convergence of saddles, with the descents to their ends, by B3LYP-D4 in C-PCM water, in PySCF (32 atoms): 564 s on 16 vCPUs (AMD EPYC).", "relaxation of the lowest candidates by B3LYP-D4 in C-PCM water, in PySCF, 2 runs (32 atoms): 415 to 468 s each on 16 vCPUs (AMD EPYC).", "vibrations by B3LYP-D4 in C-PCM water, in PySCF, 3 runs (32 atoms): 923 to 1,033 s each on 32 vCPUs (AMD EPYC, Intel Xeon).", "search by a learned potential (OrbMol-v2) plus a model of solvation, 3 runs (11 to 21 atoms): 16 to 305 s each on 16 vCPUs (AMD EPYC).", "relaxation of the lowest candidates by B3LYP-D4 in C-PCM water, in PySCF (21 atoms): 327 s on 8 vCPUs (AMD EPYC).", "vibrations by B3LYP-D4 in C-PCM water, in PySCF (21 atoms): 338 s on 16 vCPUs (AMD EPYC).", "relaxation of the lowest candidates by B3LYP-D4 in C-PCM water, in PySCF, 4 runs (2 to 14 atoms): 16 to 324 s each on 4 vCPUs (AMD EPYC).", "vibrations by B3LYP-D4 in C-PCM water, in PySCF, 4 runs (2 to 14 atoms): 7 to 262 s each on 4 vCPUs (AMD EPYC).", "search by a learned potential (OrbMol-v2) plus a model of solvation, 2 runs (2 to 9 atoms): 9 to 208 s each on 4 vCPUs (AMD EPYC).", "def2-TZVPD single points in PySCF, in four functionals in SMD water, and in ωB97M-V also in C-PCM and a vacuum, 3 runs (32 atoms): 888 to 927 s each on 8 vCPUs (AMD EPYC, Intel Xeon).", "def2-TZVPD single points in PySCF, in four functionals in SMD water, and in ωB97M-V also in C-PCM and a vacuum, 5 runs (2 to 21 atoms): 9 to 441 s each on 4 vCPUs (AMD EPYC, Intel Xeon)."]}